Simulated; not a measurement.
{"formula": "HgCo(CO3)2", "space_group": "R-3", "property": "magnetic ground state among collinear orders", "method": {"name": "r²SCAN+U (U = 2.3 eV on Co)", "program": "dft", "known_error": "On oxides and halides with a U in our tests, it told rightly whether a magnet has a net moment or is an antiferromagnet in 158 of 184, missed measured ordered moments by 0.3 μB on average, and gave an order to 10 of 11 that really have none. Its competing phases and elements may have used any of our builds. Put on one zero, their energies agreed within 0.13 meV per atom in nine of ten, but about one magnetic run in fifty ended in another state."}, "notes": ["The moments are spins alone, and a site's is that within a sphere whose radius is about 0.4 of its atom's shortest bond.", "The values with spin–orbit coupling rest on a further run, with no atom moved and the spins started along c. All the others leave it out.", "In our tests on oxides, the gap in r²SCAN with a U missed measured ones by 0.5 eV on average, and was about as often too wide as too narrow.", "The nearest spins form triangles, whose three spins can't all be opposed. So a non-collinear order, which this search leaves out, may be lower."], "caution": "Some of these results are doubtful; see the notes after them.", "values": {"magnetic_order": "antiferromagnetic", "kind_of_order_is_decided_in_this_method": true, "net_moment_μB_per_formula_unit": 0.0, "site_moments_μB": {"Co": [2.64, -2.64]}, "with_spin_orbit": {"sizes_of_spin_moments_μB": {"Co": 2.64}}, "without_it_on_the_same_k_points": {"sizes_of_spin_moments_μB": {"Co": 2.64}}, "list_of_orders": [{"order": "the ground state's order (spins opposed in 2/3 of the Co–Co pairs at 4.85 Å and 1/3 at 5.97 Å)", "energy_meV_per_magnetic_atom": -1.3}, {"order": "spins opposed in 2/3 of the Co–Co pairs at 4.85 Å and 2/3 at 5.97 Å", "energy_meV_per_magnetic_atom": -1.3}, {"order": "spins opposed in none of the Co–Co pairs at 4.85 Å and all at 5.97 Å", "energy_meV_per_magnetic_atom": -0.1}, {"order": "parallel spins", "energy_meV_per_magnetic_atom": 0}]}, "structure": {"cell": {"a": 4.852, "c": 15.811}, "sites": [["Hg", "3a", 0, 0, 0], ["Co", "3b", 0, 0, 0.5], ["C", "6c", 0, 0, 0.2427], ["O", "18f", 0.0296, 0.2785, 0.2433]], "relaxed_in": "r²SCAN+U (U = 2.3 eV on Co)", "starting_structure": "a calculated one from the Alexandria database"}, "ground_state": {"method": "r²SCAN+U", "program": "dft", "energy_above_hull_meV_per_atom": 0}, "notes_on_the_results": {"notes": ["By their coarse meshes of k-points, the list's energies can be several meV off.", "Spins are opposed in 2/3 of the Co–Co pairs at 4.85 Å and in 1/3 at 5.97 Å. The spins form alternating (101) layers, 4.1 Å apart.", "This is the lowest state found from five collinear starts. The list's distances and energies, per Co, are from rougher runs with fewer k-points, on the structure relaxed from parallel spins. With the full k-points, and relaxed only where that promised a gain, this state lies 1.3 meV per Co below parallel spins. Relaxing this order promised next to no gain, so its structure is the one to which the parallel start relaxed. The list leaves out the state without moments, which lies at +2583.", "The electrons with a U may settle in several states, and this is the lowest that a search found in this cell."]}}